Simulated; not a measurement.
{"formula": "HfRhPt4", "space_group": "C2/m", "property": "Bader charges", "method": {"name": "r²SCAN, with Bader's analysis of the density", "program": "our DFT code", "known_error": "In our tests on over 100 crystals, our DFT code's and VASP's mean charges of an element differed by 0.01 e in the median, and by about 0.3 e at most, in perchlorates, where our DFT code's match a calculation with all the electrons."}, "notes": ["Sites are numbered by element in the order of the structure's list, and are given only where an element's atoms differ by 0.05 e or more.", "A Bader charge is not an oxidation state: in a salt it's usually smaller, and in an alloy it also counts how the atoms share the space.", "Our own script averages the atoms' charges, and gives any maximum of the density on a bond between two like atoms of a non-metal or metalloid to those atoms.", "Electrons between the atoms, as in an electride, count as an atom's unless the density has a maximum there.", "The values leave out spin–orbit coupling."], "structure": {"cell": {"a": 4.867, "b": 8.483, "c": 4.839, "beta": 109.95}, "sites": [["Hf", "2a", 0, 0, 0], ["Rh", "2d", 0, 0.5, 0.5], ["Pt", "4g", 0, 0.3361, 0], ["Pt", "4h", 0, 0.168, 0.5]], "relaxed_in": "r²SCAN", "starting_structure": "a calculated one from the Alexandria database"}, "values": {"mean_charges_e": {"Hf": 1.96, "Rh": -0.02, "Pt": -0.48}, "charges_of_unlike_sites_e": {"Pt1": -0.55, "Pt2": -0.42}, "mean_basin_volumes_Å3": {"Hf": 11.3, "Rh": 14.7, "Pt": 17.0}}, "ground_state": {"method": "r²SCAN", "program": "our DFT code", "energy_above_hull_meV_per_atom": 80, "magnetic_order": "none"}, "run_times": {"this_property": ["Our DFT code, r²SCAN single point with Bader charges (6 atoms, 10×10×10 k-mesh): 55 s on 4 vCPUs (Intel Xeon)."]}}